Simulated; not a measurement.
{"formula": "Ba4SnS5", "space_group": "I4", "property": "orbital make-up of the electronic states", "method": {"name": "r²SCAN+rVV10, with Löwdin's projections of the states", "program": "our DFT code", "known_error": "In our tests on 61 crystals, our DFT code and VASP agreed within 0.05 eV on a centre and 1 point on a share nine times in ten, but another choice of orbitals often changes a share by 10 to 60% of itself, and typically moves a centre by 0.1 eV, or by 0.3 for an early metal's d and 0.7 for a metal's p."}, "notes": ["Our DFT code projects the states on free atoms' orbitals, made orthogonal by Löwdin's method, and our own script averages over energy, so counts and shares are approximate.", "A shell's centre is the mean energy of the middle 80% of its filled states, over all its element's atoms, and its marks are the means around their 10% and 90% points. Its count includes its share of the bonds, so a formally empty shell has one too.", "Energies are from the valence-band top, and states are counted down to −17 eV. A shell may have gaps between its marks, so its centre is a mean and needn't be a level. Weight in a distant band can pull a mark far out, and the centre too.", "The shares of the highest filled and the lowest empty state are means over any states that are degenerate with them. Those within 0.3 eV can differ, since a flatter band nearby can outweigh that state.", "The rest of the states lies in shells that aren't named, such as most elements' outer s, or in no orbital, as between the atoms. Most metals' empty p shells aren't projected on, so their neighbours' counts and shares take in part of that weight.", "The empty d shell of Ba is projected on for the shares, and not for the counts.", "The d shell of Ba is wide enough to take in part of the neighbours' states, so its weight in the filled states can be too high.", "These states are calculated without spin–orbit coupling, which would split Ba 5p and Sn 5p.", "The remaining notes are on the crystal's structure and ground state.", "The gap in r²SCAN+rVV10 is typically 20 to 30% too narrow, by our tests."], "structure": {"cell": {"a": 9.921, "c": 6.36}, "sites": [["Ba", "8c", 0.1002, 0.2979, 0], ["Sn", "2a", 0, 0, 0.4881], ["S", "2a", 0, 0, 0.0888], ["S", "8c", 0.0968, 0.2942, 0.499]], "relaxed_in": "r²SCAN+rVV10", "starting_structure": "a calculated one from the Alexandria database"}, "values": {"filled_shells": {"Ba 5p": {"electrons_per_atom": 6.0, "centre_eV": -12.2, "lower_mark_eV": -13.0, "upper_mark_eV": -11.0}, "Sn 5s": {"electrons_per_atom": 1.9, "centre_eV": -5.02, "lower_mark_eV": -8.0, "upper_mark_eV": -0.2}, "Sn 5p": {"electrons_per_atom": 1.8, "centre_eV": null, "lower_mark_eV": null, "upper_mark_eV": -1.1}, "S 3p": {"electrons_per_atom": 5.3, "centre_eV": -1.58, "lower_mark_eV": -3.0, "upper_mark_eV": -0.9}}, "shares_within_0.3_eV_of_the_valence_band_top_percent": {"S 3p": 56, "Sn 5s": 22, "Ba 5d": 11, "Sn 5p": 7, "the rest": 4}, "shares_within_0.3_eV_of_the_conduction_band_bottom_percent": {"Ba 5d": 93, "S 3p": 3, "the rest": 4}, "shares_of_the_highest_filled_state_percent": {"S 3p": 52, "Sn 5s": 26, "Sn 5p": 10, "Ba 5d": 9, "the rest": 3}, "shares_of_the_lowest_empty_state_percent": {"Ba 5d": 96, "S 3p": 1, "the rest": 4}}, "ground_state": {"method": "r²SCAN+rVV10", "program": "our DFT code", "energy_above_hull_meV_per_atom": 41, "magnetic_order": "none"}, "notes_on_the_results": {"notes": ["Part of Sn 5p lies far down, among the s bands, which pull its lower mark down to −11.1 eV, and can pull its centre too, which comes out at −3.15 eV, so neither is given as a value.", "The highest energy at which Ba 5p holds most of the states is −12.00 eV, and the next band begins 0.20 eV above that."]}, "run_times": {"this_property": ["Our DFT code, r²SCAN+rVV10 single point with density of states, 2 runs (10 atoms, 5×5×5 k-mesh, 11×11×11 k-mesh for the density of states): 44 to 46 s each on 16 vCPUs (AMD EPYC).", "Of these, the runs added for the analysis of the shells (methods run: r²SCAN+rVV10) used 12 vCPU-minutes.", "Of these, the runs added for the analysis of the band edges (methods run: r²SCAN+rVV10) used 12 vCPU-minutes.", "A calculation may also rest on runs that weren't added for it."]}}